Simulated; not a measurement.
{"material": "amorphous Sb₅₂Te₄₈", "nominal_atomic_percent": {"Sb": 52.0, "Te": 48.0}, "how_its_cells_were_made": "A learned potential (a NEP) cooled 6 melts of about 100 atoms (starting temperature 1200 K) at 2.1 to 6.3 K/ps, under 0.3 GPa, and another, PET-MAD, annealed them. VASP, in r²SCAN+rVV10 without spin, then relaxed each glass's atoms and volume at 0 K. The melts were cooled under a load, which was chosen to bring six trial glasses near their measured densities. So fast a quench leaves more disorder than a real glass has, and the composition may really crystallise or unmix.", "cells": 6, "density": {"method": "The volume that VASP's r²SCAN+rVV10 gave after the learned potential's quench.", "known_error": "It was about 4% under the measured density in 32 chalcogenide glasses and films.", "g_per_cm3": 5.99}, "thermal_conductivity": {"method": "Calculated by the harmonic theory of Allen and Feldman, in r²SCAN+rVV10 without spin, by our plane-wave PAW DFT code. That relaxed each cell's atoms again at its volume, to 0.003 eV/Å, and found its force constants by perturbation theory, at 300 eV and Γ. They were interpolated to 4×4×4 wavevectors, with the long-ranged forces of the Born charges. Those forces are left out in cells 1, 2, 3, 4 and 5, where the filled and empty levels at that k-point, which may be a defect's, lie within 0.5 eV, and the levels there are smeared by 0.05 eV. A mode's diffusivity sums its couplings to the others by the heat flux, and we gave that sum's delta function a Gaussian's standard deviation of 0.26 to 0.28 meV, which is four spacings of the lower half of the modes. The modes have Bose–Einstein statistics, and the structure is frozen at every temperature. Anharmonicity, the long free paths of sound waves, any electrons' heat and a film's interfaces are left out.", "known_error": "It usually reads low, and it failed its check on changes. For about 35 chalcogenide glasses and films at room temperature, it gave a median of about 0.75 of the measured value, and 0.6 to 1.15 for eight in ten. Most bulk selenides read about 0.7, as did Ge₂Sb₂Te₅, the best-measured film, while one laboratory's films and two Te-rich glasses mostly read high. It followed the changes among bulk Ge–Ga–Se glasses, but among like tellurides it did worse than assuming none. Other temperatures are unchecked, and many such glasses soften or crystallise below 600 K.", "numerical_tests": "In tests on about ten chalcogenide cells, another k-point moved the value at 300 K by up to 4%, and the recommended 500 eV by about 1% at most. Leaving out the Born charges' forces lowered it by 2 to 6%. VASP's force constants, with our own sum, gave 7% more in one cell. Twice the atoms moved GeSe₂'s by −1 ± 3%.", "cautions": ["Some of these results are doubtful; see the notes after them."], "at_300_k_w_per_m_k": 0.169, "its_standard_error_over_the_cells": 0.003, "by_cell_at_300_k_w_per_m_k": {"1": 0.173, "2": 0.175, "3": 0.175, "4": 0.174, "5": 0.16, "6": 0.16}, "thermal_diffusivity_at_300_k_mm2_per_s": 0.144, "by_temperature_w_per_m_k": {"100 K": 0.158, "150 K": 0.165, "200 K": 0.168, "250 K": 0.169, "300 K": 0.169, "400 K": 0.17, "500 K": 0.17, "600 K": 0.171}, "notes_on_the_results": {"cautions": ["In cell 2, some interpolated modes away from Γ are imaginary, and are left out.", "In cell 2, halving or doubling the Gaussian changes the value at 300 K by 11%.", "In cell 2, halving or doubling the Gaussian changes the value at 100 K by 11%."]}}, "minimum_thermal_conductivity": {"method": "Cahill and Pohl's formula, for comparison, with the speeds of sound from Voigt's averages of VASP's r²SCAN+rVV10 elastic constants. For those a learned potential proposed how the ions follow a strain.", "known_error": "It reads high. For about 35 chalcogenides, the value at 300 K was a median 1.3 times the measured one, and 1.1 to 2.1 for eight in ten. Such cells' Young's moduli average about 14% under the measured ones, so the speeds are probably a little low.", "longitudinal_and_transverse_speeds_km_per_s": [2.3, 1.23], "at_300_k_w_per_m_k": 0.25, "at_high_temperature_w_per_m_k": 0.25}, "thermodynamics": {"method": "Our harmonic sums over the same r²SCAN+rVV10 modes of our DFT code, at constant volume.", "known_error": "They weren't checked against measurements. They leave out anharmonicity, expansion, the glass transition and the configurational entropy.", "heat_capacity_j_per_g_k": {"100 K": 0.17, "150 K": 0.185, "200 K": 0.192, "250 K": 0.195, "300 K": 0.196, "400 K": 0.198, "500 K": 0.199, "600 K": 0.199}, "vibrational_entropy_at_300_k_j_per_k_and_mole_of_atoms": 50.2, "zero_point_energy_mev_per_atom": 16.9}, "vibrations": {"method": "Our sums over the same harmonic r²SCAN+rVV10 modes and Allen–Feldman diffusivities of our DFT code, with the cells pooled. A participation ratio is 1 where all atoms share a mode's energy equally.", "known_error": "They weren't checked against measurements. In four cells of various glasses, VASP's wavenumbers agreed within about 5 cm⁻¹ (root mean square). So small a cell describes the lowest band poorly, and overstates a localised mode's participation ratio.", "columns": ["per cent of the modes", "their mean diffusivity in mm²/s", "per cent of the conductivity at 300 K", "their mean participation ratio at Γ", "per cent of the infrared intensity at Γ, by the Born charges of cell 6"], "by_wavenumber_per_cm": {"0 to 20": [3.4, 0.579, 13.8, 0.45, 1.1], "20 to 40": [12.9, 0.284, 25.9, 0.52, 6.5], "40 to 60": [17.5, 0.203, 25.0, 0.52, 9.4], "60 to 80": [15.4, 0.144, 15.6, 0.46, 11.9], "80 to 100": [9.6, 0.089, 6.0, 0.28, 18.3], "100 to 120": [7.4, 0.056, 2.9, 0.18, 16.7], "120 to 140": [10.4, 0.065, 4.7, 0.27, 21.2], "140 to 160": [15.0, 0.046, 4.6, 0.27, 10.8], "160 to 180": [8.4, 0.028, 1.6, 0.18, 4.0], "180 to 200": [0.1, 0.0, 0.0, 0.03, 0.0]}}, "notes_on_the_results": {"remarks": ["6 of the 6 melts showed Bragg peaks at first, and ended amorphous only when cooled again, faster."]}, "run_times": ["r²SCAN+rVV10 relaxation, perturbation theory and Allen–Feldman sums in our DFT code, 5 runs (100 atoms): 2,944 to 3,458 s each on 16 vCPUs (AMD EPYC).", "r²SCAN+rVV10 relaxation, perturbation theory with a field and Allen–Feldman sums in our DFT code (100 atoms): 3,199 s on 16 vCPUs (AMD EPYC)."]}